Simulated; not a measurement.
{"formula": "Sc3Ag2Zn", "space_group": "P4/mmm", "property": "optical response and colour of a metal", "method": {"name": "r²SCAN", "program": "dft", "known_error": "In our tests on 21 metals, its reflectance near 633 nm missed the measured one by 4 percentage points in the median, but by 19 to 28 in copper, TiN and AuAl₂, and in an earlier test by 38 in VN."}, "notes": ["The spectrum is that of independent particles, without local fields or spin–orbit coupling. The free electrons' damping isn't calculated, but taken as 0.1 eV. The transitions between bands are smeared by 0.1 eV, and their lifetimes, which would smooth peaks and dips, are left out.", "A reflectance is a flat surface's at normal incidence, and the colour is that of its mirror reflection in daylight. They and ε are means over polarisations. The film is free-standing and has that mean ε, and the sunlight is AM1.5G. The sphere is far smaller than the wavelength, and a value for a range is a mean over photon energy.", "r²SCAN puts the filled d bands of Ag too high, so any transitions from them begin too low, in a true metal by some tenths of an eV.", "The lowest plasmon is taken as the first energy at which ε₁ rises through zero with an ε₂ under 2, or under 5 if that zero is sharp. The strongest peak of energy loss can lie far higher. Over 8 eV ε₁ often grazes zero, so the plasmon can be many eV wide, and another zero could have counted. Its energy hasn't been tested against measurement."], "values": {"unscreened_plasma_energy_of_free_electrons_eV": 4.54, "polarisation_of_plasmon_and_onset": "none, as they are those of the mean ε", "lowest_plasmon_eV": 11.85, "interband_onset_eV": null, "reflectance_percent": {"450 nm": 41, "550 nm": 38, "633 nm": 47, "650 nm": 49}, "permittivity_at_633_nm": {"ε1": -2.2, "ε2": 9.3}, "interband_ε2": {"0.5 eV": 71, "0.75 eV": 25, "1 eV": 15, "1.25 eV": 14, "1.5 eV": 13, "2 eV": 8.9, "3 eV": 8.5, "5 eV": 7.3}, "plasmonic_quality_−ε1/ε2_at_633_nm": 0.24, "colour_CIELAB": {"L*": 70, "a*": 7, "b*": 0, "C*": 7}, "sunlight_absorbed_by_an_opaque_piece_percent": 44, "daylight_through_a_10_nm_film_percent": 44, "width_of_hyperbolic_range_eV": 0.0, "absorption_of_a_small_sphere_in_water_um2_per_um3": {"400 to 700 nm": 25, "700 to 1350 nm": 9.2}, "mean_interband_ε2_from_800_to_2500_nm": 22}, "structure": {"cell": {"a": 3.385, "c": 10.175}, "sites": [["Sc", "1a", 0, 0, 0], ["Sc", "2g", 0, 0, 0.3399], ["Ag", "2h", 0.5, 0.5, 0.172], ["Zn", "1d", 0.5, 0.5, 0.5]], "relaxed_in": "r²SCAN", "starting_structure": "a calculated one from the Alexandria database"}, "ground_state": {"method": "r²SCAN", "program": "dft", "energy_above_hull_meV_per_atom": 0, "magnetic_order": "none"}, "notes_on_the_results": {"notes": ["The free electrons' plasma energy is 4.54 eV (4.6 across c and 4.5 along c). The mean ε₁ first rises through zero at 2.21 eV, but with an ε₂ of 8.5 that is too damped to count as a plasmon. The lowest zero that is sharp, or has little loss, is the plasmon at 11.85 eV.", "Up to 8 eV, the mean ε₂ of the transitions between bands has a local peak of 9.9 at 6.3 eV. It is already over 1 at 0.3 eV, the lowest energy that is looked at, so no onset is given. A clear window, in which it stays under 1 just above the plasmon, is looked for only where the plasmon lies under 5 eV.", "At 633 nm, depending on the polarisation, it reflects 48% across c and 45% along c, a contrast of 3 points.", "Between 0.5 and 5 eV, a small sphere of it in water absorbs with its most prominent peak at 4.00 eV, where its cross-section for each volume is 54 μm² per μm³ and ε is −0.42 + 5.5i for the polarisation that absorbs most. The sphere's plasmon needs ε₁ near −3.5 and a small ε₂.", "From 2.79 eV to 3.16 eV, ε₁ is negative for one polarisation and positive for another, and that is the widest of several such stretches. But to count as hyperbolic it has to be larger in size than ε₂ in both, and no such range is 0.05 eV wide. Within that stretch it comes nearest at 2.89 eV, where ε is −0.22 + 9.2i across c and 0.21 + 8.9i along c."]}, "run_times": {"this_property": ["r²SCAN single point with independent-particle optics (6 atoms, 486 k-points, 94 bands, k·p interpolation between the k-points): 59 s on 4 vCPUs (AMD EPYC)."]}}